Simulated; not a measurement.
{"formula": "Cu2HfSe3", "space_group": "C2/m", "property": "point defect", "of": {"defect": "Cu vacancy", "site": ["Cu", "4i", 0.2906, 0, 0.5587]}, "method": {"name": "HSE06 supercell at one k-point, with the atoms held where r²SCAN left them after a search in PBEsol, and corrected for its size", "program": "VASP 6.6.1, with our DFT code for the band gap and the permittivities, and pydefect 0.10.1 for the correction"}, "notes": ["A shallow level's depth isn't the hybrid's own, since the model takes its mass and permittivity from the study in r²SCAN.", "The remaining notes are on the crystal's structure and ground state.", "r²SCAN puts Cu's and Ag's filled d levels too high, so such a compound's gap is typically 0.6 to 1.1 eV too narrow, and can close."], "caution": "Some of these results are doubtful; see the notes after them.", "structure": {"cell": {"a": 19.151, "b": 3.855, "c": 6.842, "beta": 96.83}, "sites": [["Cu", "4i", 0.045, 0, 0.1596], ["Cu", "4i", 0.2906, 0, 0.5587], ["Hf", "4i", 0.3524, 0, 0.9525], ["Se", "4i", 0.0848, 0, 0.8328], ["Se", "4i", 0.2459, 0, 0.2153], ["Se", "4i", 0.4161, 0, 0.6451]], "relaxed_in": "r²SCAN", "starting_structure": "a calculated one, made by putting other elements into a structure from the Materials Project or the Crystallography Open Database and relaxing it with the learned potential PET-OMat"}, "values": {"host_band_gap_eV": 1.27, "stable_charges": [0, -1], "transition_levels": [{"charges": "0/-1", "above_valence_band_eV": 0.04, "below_conduction_band_eV": 1.23, "kind": "shallow acceptor"}]}, "ground_state": {"method": "r²SCAN", "program": "our DFT code", "energy_above_hull_meV_per_atom": 0, "magnetic_order": "none"}, "notes_on_the_results": {"notes": ["Charges from +1 to −1 were calculated, in a supercell of 48 atoms whose images lie 10.3 Å apart. There, at one mean-value k-point, away from Γ, VASP relaxed eight defect structures with PBEsol, and then, with r²SCAN, the best at each charge that the defect held. A relaxation stops, often at its first step in the second functional, once it is predicted to gain under 4 meV more in the first or 8 meV in the second, and that gain is counted. One that runs out of steps may have up to 50 meV left. The size correction (after Kumagai and Oba) uses a static permittivity of 10 to 22 by axis. Of two sites it is on the one that is lowest at a charge of −1, by 0.75 eV in PBEsol. Its other charges were started only there, and on another site its levels may differ.", "VASP then ran HSE06 on two of the defect's structures and on the perfect cell, with the atoms held. Those are the states that were stable in r²SCAN or might become so, and the hybrid hasn't tested any other charge. The valence-band top is the perfect cell's highest level, moved by r²SCAN's step from its k-point to the true top, and the gap of 1.3 eV is HSE06's by our DFT code. These values leave out spin–orbit coupling, which narrows the ground state's gap by 0.04 eV.", "As the Fermi level rises through the gap, the defect's charge goes from 0 to −1. (0/−1) is shallow: no deeper state of its hole was found, and a hydrogen-like model with a calculated band mass of 0.56 free-electron masses binds it by roughly 0.04 eV. No positive state was found to be stable in the gap.", "Counting from the valence-band top, the study from r²SCAN's energies, in the same gap, has (0/−1) shallow, about 0.04 eV from the valence-band top by a hydrogen-like model.", "At a charge of −1, its 4 nearest Se (at first 2.40 to 2.62 Å away) move by under 0.05 Å on average, its 2 nearest Cu (at first 2.55 Å away) move about 0.05 Å inwards, and its nearest Hf (at first 2.81 Å away) moves about 0.1 Å inwards.", "In HSE06 some of the charge is in a band at a charge of 0, so that state is left out.", "These further numbers aren't settled. A state at a charge of 0 isn't counted, since some of the charge is in a band. If it is counted, then by HSE06's own states, at 0 and −1, (0/−1) lies 0.09 eV above the valence-band top. The energy of so spread a hole depends on the cell. At its one k-point, the perfect crystal's highest filled level lies 0.19 eV below the valence-band top, and the hole gains up to 0.13 eV by exchange with itself."], "on_the_method": {"known_error": "This sort of defect wasn't checked systematically, but donors' levels deeper than 0.1 eV were 0.3 eV from measured ones on average, and anion vacancies' 0.5 eV."}}, "run_times": {"this_property": ["Our DFT code, r²SCAN single point (12 atoms, 36 k-points): 31 s on 4 vCPUs (Intel Xeon).", "Our DFT code, HSE06 single point with band energies (12 atoms, 64 k-points, bands at 3 k-points): 5.1 min on 16 vCPUs (Intel Xeon).", "Our DFT code, r²SCAN single point with band energies (12 atoms, 100 k-points, bands at 4 k-points): 23 s on 4 vCPUs (Intel Xeon).", "Our DFT code, r²SCAN DFPT Γ-point phonons, permittivity and Born charges with their ground state (12 atoms, 135 k-points, 600-point k-mesh for the density and further k-points of its own for the field's response): 11 min on 16 vCPUs (Intel Xeon).", "pydefect, finite-size charge corrections, 8 runs: 2 to 3 s each on 4 vCPUs, summing to 17 s.", "Its runs, timed or not, include those on the perfect crystal, and the semilocal search for the defect's structures."]}}